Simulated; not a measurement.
{"formula": "Sr2Au4In2Al", "space_group": "I4/mmm", "property": "relaxed structure and formation energy", "method": {"name": "r²SCAN", "program": "dft", "known_error": "On alloys and other crystals with few anions or none in our tests, it missed measured formation enthalpies by 0.05 eV per atom and volumes by 1.5% on average. Its competing phases and elements may have used any of our builds. Put on one zero, their energies agreed within 0.13 meV per atom in nine of ten, but about one magnetic run in fifty ended in another state."}, "notes": ["A learned potential took the relaxation's first steps, and DFT finished it. No distortion of lower symmetry was looked for, except any that an order of spins or orbitals brings, so the crystal may be unstable against one.", "The values with spin–orbit coupling rest on a further run, with no atom moved. All the others leave it out.", "The hull is built from a list of measured and predicted phases of these elements, in the same method. Most of those were relaxed by a learned potential and then loosely by DFT, which in a few left the potential's cell as it was.", "In our tests the cohesive energies of 22 transition metals missed by 0.4 eV per atom on average, and a compound carries its elements' errors in proportion.", "The states at the Fermi level are averaged over about 0.1 eV.", "The formation energy is relative to fcc Sr (ferromagnetic in r²SCAN, unlike the real metal; the moments lower that metal by about 8 meV per Sr atom), fcc Au, tetragonal In and fcc Al.", "Our list of phases has no other structure of this formula, so none was compared."], "values": {"formation_energy_eV_per_atom": -0.567, "energy_above_hull_meV_per_atom": 124, "cohesive_energy_eV_per_atom": 3.42, "band_gap_eV": 0.0, "states_at_fermi_level_per_eV_per_atom": 0.36, "unenhanced_sommerfeld_coefficient_mJ_per_K2_per_mol_of_atoms": 0.85, "density_g_per_cm3": 9.34, "volume_Å3_per_atom": 24.08, "magnetic_order": "none", "formation_energy_with_spin_orbit_eV_per_atom": -0.565, "band_gap_with_spin_orbit_eV": 0.0, "states_at_fermi_level_with_spin_orbit_per_eV_per_atom": 0.35, "dimensions_of_bonding": 3, "is_polar": false, "nearest_neighbours_Å": {"Au–Al": 2.54, "In–Al": 2.85, "Sr–Au": 3.32}, "neighbours": {"Sr": "8 Au at 3.32 Å and 4 In at 3.55 Å [distorted cuboctahedron]", "Au": "1 Al at 2.54 Å, 2 In at 2.88 Å and 4 Sr at 3.32 Å", "In": "1 Al at 2.85 Å, 4 Au at 2.88 Å, 1 In at 3.18 Å and 4 Sr at 3.55 Å", "Al": "4 Au at 2.54 Å and 2 In at 2.85 Å"}, "shortest_distances_of_other_pairs_Å": {"Au–Au": 3.39}, "lowest_mixture_of_other_formulas": [{"formula": "SrAu2In2", "space_group": "Pnma", "share_of_atoms": 0.556, "formation_energy_eV_per_atom": -0.641, "structure_is_from": "the Materials Project"}, {"formula": "SrAu2Al", "space_group": "Pnma", "share_of_atoms": 0.444, "formation_energy_eV_per_atom": -0.754, "structure_is_by_analogy": true}], "energy_above_that_mixture_meV_per_atom": 124}, "structure": {"cell": {"a": 6.984, "c": 8.888}, "sites": [["Sr", "4d", 0, 0.5, 0.25], ["Au", "8h", 0.2571, 0.2571, 0], ["In", "4e", 0, 0, 0.3211], ["Al", "2a", 0, 0, 0]], "relaxed_in": "r²SCAN", "before_relaxation": {"source": "a calculated one from the Alexandria database", "space_group": "I4/mmm", "cell": {"a": 7.017, "c": 9.034}, "sites": [["Sr", "4d", 0, 0.5, 0.25], ["Au", "8h", 0.2574, 0.2574, 0], ["In", "4e", 0, 0, 0.3178], ["Al", "2a", 0, 0, 0]]}}, "notes_on_the_results": {"notes": ["No lower state came from starting with parallel spins."]}, "run_times": {"relaxation_and_ground_state": ["The learned potential PET-MAD, first guess at the structure, which DFT may not use (9 atoms): 10 s on 4 vCPUs (Intel Xeon).", "r²SCAN single point, 5 runs (9 atoms): from 8 s (144 k-points, light settings) to 19 s (144 k-points, spin-polarised, light settings) on 4 vCPUs (Intel Xeon), summing to 70 s.", "r²SCAN relaxation (9 atoms, 192 k-points, 4 steps): 19 s on 4 vCPUs (Intel Xeon).", "r²SCAN relaxation (9 atoms, 432 k-points, 5 steps): 10 s on 16 vCPUs (AMD EPYC).", "r²SCAN single point with band energies (9 atoms, 192 k-points, bands at 106 k-points): 6 s on 16 vCPUs (AMD EPYC).", "r²SCAN single point with density of states (9 atoms, 5×5×5 k-mesh, 10×10×10 k-mesh for the density of states): 35 s on 4 vCPUs (Intel Xeon).", "r²SCAN+SOC single point with density of states (9 atoms, 5×5×5 k-mesh, 10×10×10 k-mesh for the density of states): 13 s on 16 vCPUs (AMD EPYC).", "Together these used 17 vCPU-minutes."]}}